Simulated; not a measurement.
{"formula": "Y2Pd4GaGe3", "space_group": "P-4m2", "property": "electric field gradients and quadrupole couplings", "method": {"name": "r²SCAN", "program": "our DFT code", "known_error": "In our tests on 74 crystals, 83 quadrupole couplings of various elements lay typically 10% from the measured ones, and within 25% four times in five, though small ones can be far off."}, "notes": ["The gradients are for atoms at rest. Vzz is the tensor's principal value of largest size. A coupling is the size of eQVzz/h, for the isotope's tabulated quadrupole moment Q (Stone, IAEA, INDC(NDS)-0833, 2021). A site's number counts its element's sites in the structure's order."], "caution": "Some of these results are doubtful; see the notes after them.", "structure": {"cell": {"a": 4.19, "c": 10.372}, "sites": [["Y", "2g", 0, 0.5, 0.2491], ["Pd", "1a", 0, 0, 0], ["Pd", "1b", 0.5, 0.5, 0], ["Pd", "2g", 0, 0.5, 0.6329], ["Ga", "1c", 0.5, 0.5, 0.5], ["Ge", "1d", 0, 0, 0.5], ["Ge", "2g", 0, 0.5, 0.8661]], "relaxed_in": "r²SCAN", "starting_structure": "a calculated one from the Alexandria database"}, "values": {"sites": {"Y": {"Vzz_1e21_V_per_m2": 2.56, "asymmetry": 0.64}, "Pd1": {"Vzz_1e21_V_per_m2": 1.2, "asymmetry": 0.0, "isotope": "105Pd", "quadrupole_coupling_size_MHz": 19.2, "highest_NQR_line_MHz": 5.75}, "Pd2": {"Vzz_1e21_V_per_m2": 1.28, "asymmetry": 0.0, "isotope": "105Pd", "quadrupole_coupling_size_MHz": 20.5, "highest_NQR_line_MHz": 6.15}, "Pd3": {"Vzz_1e21_V_per_m2": 1.38, "asymmetry": 0.82, "isotope": "105Pd", "quadrupole_coupling_size_MHz": 22.0, "highest_NQR_line_MHz": 5.98}, "Ga": {"Vzz_1e21_V_per_m2": -5.18, "asymmetry": 0.0, "Vzz_axis": "along c", "isotope": "69Ga", "quadrupole_coupling_size_MHz": 21.4, "highest_NQR_line_MHz": 10.7}, "Ge1": {"Vzz_1e21_V_per_m2": -4.48, "asymmetry": 0.0, "isotope": "73Ge", "quadrupole_coupling_size_MHz": 21.3, "highest_NQR_line_MHz": 3.54}, "Ge2": {"Vzz_1e21_V_per_m2": -0.65, "asymmetry": 0.39, "isotope": "73Ge", "quadrupole_coupling_size_MHz": 3.06, "highest_NQR_line_MHz": 0.504}}}, "ground_state": {"method": "r²SCAN", "program": "our DFT code", "energy_above_hull_meV_per_atom": 28, "magnetic_order": "none"}, "notes_on_the_results": {"notes": ["By Löwdin's projections, Ga's p orbital along the axis of Vzz holds 0.93 electrons, and the two across it 0.71 each on average. These counts move charge from anions to cations, so they compare only between sites with like neighbours, and to about 0.03 electron. In our tests such counts followed large changes of a gradient, but not always those of about 10%.", "The gradient at Pd1, Pd2 and Pd3 is what is left of large parts that cancel. In our repeats of gradients over 0.3 × 10²¹ V/m² that passed our other checks, our DFT code's and VASP's sizes differed by over a quarter at 3 of 36 sites of Pd and 12 of 55 of Pt.", "At Y, Pd1, Pd2, Pd3, Ge1 and Ge2, a coarser mesh of k-points may change the gradient by up to a quarter, or by 0.04 × 10²¹ V/m² where it is small.", "Where the asymmetry is near 1, Vzz's sign and axis say little."]}, "run_times": {"this_property": ["Our DFT code, r²SCAN single point with electric field gradients (10 atoms, 2,250 k-points): 26 s on 16 vCPUs (AMD EPYC).", "Our DFT code, r²SCAN single point with electric field gradients (10 atoms, 968 k-points): 51 s on 4 vCPUs (AMD EPYC).", "Our DFT code, r²SCAN single point (10 atoms, 486 k-points): 47 s on 4 vCPUs (AMD EPYC).", "Together these used 13 vCPU-minutes."]}}